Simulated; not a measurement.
{"formula": "Cd3BeTe4", "space_group": "I-42m", "property": "point defect", "of": {"defect": "In on Cd's site", "site": ["Cd", "4d", 0, 0.5, 0.25]}, "method": {"name": "HSE06 supercell at one k-point, with the atoms held where r²SCAN+rVV10 left them after a search in PBEsol, and corrected for its size", "program": "VASP 6.6.1, with our DFT code for the band gap and the permittivities, and pydefect 0.10.1 for the correction"}, "notes": ["Charges from +1 to −3 were calculated, in a supercell of 48 atoms whose images lie 11.8 Å apart. There, at one mean-value k-point, away from Γ, VASP relaxed 19 defect structures with PBEsol, and then, with r²SCAN+rVV10, the best at each charge that the defect held. A relaxation stops, often at its first step in the second functional, once it is predicted to gain under 4 meV more in the first or 8 meV in the second, and that gain is counted. One that runs out of steps may have up to 50 meV left. The size correction (after Kumagai and Oba) uses a static permittivity of 10.1 to 10.4 by axis. Of two sites it is on the one that is lowest at a charge of +1, by 0.08 eV in PBEsol. Its other charges were started only there, and on another site its levels may differ.", "Only the nearest neighbours are listed, so longer bonds may be left out.", "The remaining notes are on the crystal's structure and ground state.", "The gap in r²SCAN+rVV10 is typically 20 to 30% too narrow, by our tests.", "With spin–orbit coupling a gap in r²SCAN+rVV10 is usually too narrow, so it needn't be nearer the real one than the gap without."], "caution": "Some of these results are doubtful; see the notes after them.", "values": {"host_band_gap_eV": 2.07, "stable_charges": null, "transition_levels": [{"charges": "+1/-1", "above_valence_band_eV": null, "below_conduction_band_eV": null}]}, "structure": {"cell": {"a": 6.305, "c": 12.496}, "sites": [["Cd", "2a", 0, 0, 0], ["Cd", "4d", 0, 0.5, 0.25], ["Be", "2b", 0, 0, 0.5], ["Te", "8i", 0.2248, 0.2248, 0.3857]], "relaxed_in": "r²SCAN+rVV10", "starting_structure": "a calculated one from the Alexandria database"}, "ground_state": {"method": "r²SCAN+rVV10", "program": "our DFT code", "energy_above_hull_meV_per_atom": 15, "magnetic_order": "none"}, "notes_on_the_results": {"notes": ["VASP then ran HSE06 on four of the defect's structures and on the perfect cell, with the atoms held. Those are the states that were stable in r²SCAN or might become so, and the hybrid hasn't tested any other charge. The valence-band top is the perfect cell's highest level, moved by r²SCAN's step from its k-point to the true top, and the gap of 2.1 eV is HSE06's by our DFT code. These values leave out spin–orbit coupling, which narrows the ground state's gap by 0.27 eV.", "As the Fermi level rises through the gap, the defect's charge seems to go from +1 to −1. (+1/−1) isn't settled: at a charge of 0, the study in r²SCAN, with self-interaction taken out, traps its electron, and the hybrid binds it less than that study does, and by under 0.6 eV if at all, on a structure from that study. Whatever that state's energy, the charges +1 and −1 cross 1.92 eV above the valence-band top and 0.15 eV below the conduction-band bottom, so the donor level is at least that deep. The charge of −1 may not be stable at all, since the state at a charge of 0 may lie lower.", "Counting from the valence-band top, the study from r²SCAN+rVV10's energies, in the same gap, has (+1/0) at 1.74 eV; (0/−1) at 1.87 eV. That study's energy at a charge of 0 isn't plain r²SCAN's, whose self-interaction tends to spread a carrier. The trapped electron's energy is taken from its orbital, as calculated in the same structure without that carrier. Not all of that study's levels are settled.", "At a charge of +1, it has 4 Te at 2.79 Å, where Cd had 4 Te at 2.81 Å. At a charge of −1, it has 3 Te at 2.93 to 2.99 Å, 2 Cd at 3.05 to 3.18 Å and 1 Be at 3.39 Å, where Cd had 4 Te at 2.81 Å (of which 1 Te is now 4.22 Å away), and lies 1.8 Å off the site.", "With self-interaction taken out, the study in r²SCAN traps an electron 0.33 eV from the conduction-band bottom, at a charge of 0. Methods can differ by half an eV or more on such a carrier, even on one structure.", "These further numbers aren't settled. A state at a charge of 0 isn't counted, since a carrier is bound less than in r²SCAN with its self-interaction taken out. If it is counted, then by HSE06's own states, at +1, 0 and −1, the metastable (+1/0) lies 0.10 eV below the conduction-band bottom."], "on_the_method": {"known_error": "Twenty donors' levels were 0.13 eV from measured ones on average, but the eight deeper than 0.1 eV were 0.3 off and the worst 1.2."}}, "run_times": {"this_property": ["Our DFT code, r²SCAN single point, 2 runs (8 atoms): 8 s (36 k-points) and 11 s (147 k-points) on 4 vCPUs (AMD EPYC).", "Our DFT code, r²SCAN single point with band energies, 2 runs (8 atoms, 36 k-points): 7 s (bands at 3 k-points) and 16 s (bands at 39 k-points) on 4 vCPUs (AMD EPYC).", "Our DFT code, HSE06 single point with band energies (8 atoms, 75 k-points, bands at 2 k-points): 69 s on 16 vCPUs (AMD EPYC).", "Our DFT code, r²SCAN single point with band energies (8 atoms, 75 k-points, bands at 4 k-points): 9 s on 4 vCPUs (AMD EPYC).", "Our DFT code, r²SCAN DFPT Γ-point phonons, permittivity and Born charges with their ground state (8 atoms, 75 k-points, 6×6×6 k-mesh for the density and further k-points of its own for the field's response): 51 s on 16 vCPUs (AMD EPYC).", "pydefect, finite-size charge corrections, 28 runs: 2 to 3 s each on 4 vCPUs (AMD EPYC), summing to 62 s.", "Its runs, timed or not, include those on the perfect crystal, and the semilocal search for the defect's structures."]}}